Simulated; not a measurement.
{"formula": "Ce5Y3N8", "space_group": "R-3m", "property": "Bader charges", "method": {"name": "r²SCAN, with Bader's analysis of the density", "program": "our DFT code", "known_error": "In our tests on over 100 crystals, our DFT code's and VASP's mean charges of an element differed by 0.01 e in the median, and by about 0.3 e at most, in perchlorates, where our DFT code's match a calculation with all the electrons."}, "notes": ["A Bader charge is not an oxidation state: in a salt it's usually smaller, and in an alloy it also counts how the atoms share the space.", "Our own script averages the atoms' charges, and gives any maximum of the density on a bond between two like atoms of a non-metal or metalloid to those atoms.", "Electrons between the atoms, as in an electride, count as an atom's unless the density has a maximum there.", "The remaining notes are on the crystal's structure and ground state.", "r²SCAN leaves the 4f electron of trivalent Ce at the Fermi level, which can make an insulator a metal. A partly filled 4f shell has several states in r²SCAN, and a calculation can end in one that is up to 0.1 eV per atom above the lowest.", "r²SCAN can give a metal moments that are too large, or that the real one lacks, and can choose the wrong order."], "caution": "The crystal's structure or ground state is in some doubt; see the notes after the results.", "values": {"mean_charges_e": {"Ce": 1.78, "Y": 1.92, "N": -1.83}, "mean_basin_volumes_Å3": {"Ce": 17.8, "Y": 13.6, "N": 15.3}}, "structure": {"cell": {"a": 7.084, "c": 17.394}, "sites": [["Ce", "3a", 0, 0, 0], ["Ce", "3b", 0, 0, 0.5], ["Ce", "9d", 0.5, 0, 0.5], ["Y", "9e", 0.5, 0, 0], ["N", "6c", 0, 0, 0.2512], ["N", "18h", 0.1652, 0.8348, 0.585]], "relaxed_in": "r²SCAN", "starting_structure": "a calculated one from the Alexandria database"}, "ground_state": {"method": "r²SCAN", "program": "our DFT code", "energy_above_hull_meV_per_atom": 18, "magnetic_order": "antiferromagnetic", "kind_of_order_is_decided_in_this_method": false}, "notes_on_the_results": {"notes": ["The remaining notes are on the crystal's structure and ground state.", "The magnetic order is undecided, since the lowest states are too close to rank with confidence."]}, "run_times": {"this_property": ["Our DFT code, r²SCAN single point with Bader charges (32 atoms, 196 k-points, spin-polarised): 3.7 min on 16 vCPUs (Intel Xeon)."]}}